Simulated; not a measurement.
{"formula": "CaV(CO3)2", "space_group": "R-3", "property": "phonon spectrum", "method": {"name": "harmonic phonons by finite displacements in r²SCAN+U", "program": "The DFT code for the forces and phonopy 4.13 for the interpolation, with our own scripts for the force constants and sums", "known_error": "In our tests of r²SCAN on magnetic insulators, mostly with a U, the highest optical frequency at Γ, without any longitudinal shift, was typically 1% from the measured one and at worst 35% (17 crystals), and the entropy, which lacks the spins' part, up to 22% too low (4)."}, "notes": ["The force constants are from frozen waves at 4 distinct wavevectors, on a superlattice that is at least 9 Å across.", "The LO–TO splitting is from Born charges and ε∞ found by perturbation theory with PBEsol+U, on the crystal as relaxed in PBEsol+U, with a U of 2.4 eV on V, so the longitudinal modes and the highest frequency are less sure than the rest.", "The optical frequencies at Γ are without the shift of the longitudinal modes.", "On a superlattice under 10 Å across the displacements may be off by 5% or more, since it has few of the long waves on which they rest.", "The sums over the modes are given whether or not the crystal survives to each temperature, and leave out anharmonicity, thermal expansion and the spins' part.", "An instability between the calculated wavevectors could be missed, as could a weak one to a uniform strain.", "The Debye temperature is that of a Debye spectrum with the same mean frequency, and can lie far from the usual one, which rests on the sound waves.", "The dispersion's lines are in the reciprocal axes of the conventional cell, and run from Γ up to the wave that doubles the primitive cell. A point with * is interpolated, which is least sure for the lowest branches, and can make a real mode imaginary. At ζ = 0 the longitudinal modes have their shift for that direction. On a superlattice under 10 Å across, a low mode with * can be off by half or more, as one was in our test of HfVGe.", "Wavevectors q are in the reciprocal axes of the conventional cell.", "The remaining notes are on the crystal's structure and ground state.", "In our tests on oxides, the gap in r²SCAN with a U missed measured ones by 0.5 eV on average, and was about as often too wide as too narrow.", "r²SCAN+U can choose the wrong magnetic order, or give one to a crystal that really has none."], "caution": "The crystal's structure or ground state is in some doubt; see the notes after the results.", "values": {"has_imaginary_modes": false, "highest_frequency_cm-1": 1553, "optical_frequencies_at_gamma_cm-1": [142, 142, 159, 191, 191, 219, 243, 243, 276, 315, 315, 354, 354, 356, 356, 722, 722, 723, 723, 849, 853, 1093, 1093, 1412, 1412, 1447, 1447], "highest_longitudinal_frequency_at_gamma_cm-1": 1553, "frequencies_at_zone_boundary_cm-1": {"q = (0, 1/2, 1)": [85, 129, 136, 136, 161, 174, 190, 204, 216, 252, 256, 301, 304, 320, 328, 344, 345, 367, 714, 718, 724, 724, 851, 853, 1093, 1094, 1432, 1442, 1464, 1537], "q = (0, 0, 3/2)": [98, 98, 121, 121, 154, 180, 191, 191, 215, 222, 237, 237, 313, 313, 356, 356, 394, 400, 722, 722, 723, 723, 859, 860, 1093, 1094, 1428, 1428, 1431, 1431], "q = (1/2, 0, 1/2)": [99, 115, 142, 158, 176, 181, 203, 208, 213, 226, 233, 259, 319, 324, 333, 346, 346, 365, 714, 719, 721, 728, 851, 853, 1093, 1094, 1444, 1445, 1487, 1523]}, "dispersion_cm-1": {"(ζ, 0, 0)": {"ζ = 0": [0, 0, 0, 142, 158, 159, 191, 191, 219, 243, 253, 276, 315, 315, 354, 356, 356, 414, 722, 722, 723, 725, 849, 853, 1093, 1093, 1412, 1447, 1447, 1553], "ζ = 3/4*": [75, 92, 129, 150, 156, 183, 197, 200, 215, 216, 246, 279, 311, 326, 349, 355, 363, 366, 718, 720, 722, 724, 854, 854, 1091, 1093, 1432, 1442, 1467, 1489], "ζ = 3/2": [85, 129, 136, 136, 161, 174, 190, 204, 216, 252, 256, 301, 304, 320, 328, 344, 345, 367, 714, 718, 724, 724, 851, 853, 1093, 1094, 1432, 1442, 1464, 1537]}, "(ζ, ζ, 0)": {"ζ = 0": [0, 0, 0, 142, 158, 159, 191, 191, 219, 243, 253, 276, 315, 315, 354, 356, 356, 414, 722, 722, 723, 725, 849, 853, 1093, 1093, 1412, 1447, 1447, 1553], "ζ = 1/3*": [111, 132, 139, 150, 157, 178, 198, 212, 221, 235, 259, 260, 307, 318, 328, 343, 357, 359, 715, 717, 722, 725, 852, 852, 1094, 1094, 1440, 1449, 1491, 1515], "ζ = 1/2": [85, 129, 136, 136, 161, 174, 190, 204, 216, 252, 256, 301, 304, 320, 328, 344, 345, 367, 714, 718, 724, 724, 851, 853, 1093, 1094, 1432, 1442, 1464, 1537]}, "(0, 0, ζ)": {"ζ = 0": [0, 0, 0, 142, 142, 189, 191, 191, 219, 243, 243, 283, 315, 315, 354, 354, 356, 419, 722, 722, 723, 723, 853, 863, 1093, 1093, 1412, 1412, 1447, 1447], "ζ = 3/4*": [57, 57, 89, 142, 142, 186, 186, 195, 212, 241, 241, 255, 314, 314, 355, 355, 373, 413, 721, 721, 723, 723, 855, 862, 1093, 1093, 1417, 1417, 1442, 1442], "ζ = 3/2": [98, 98, 121, 121, 154, 180, 191, 191, 215, 222, 237, 237, 313, 313, 356, 356, 394, 400, 722, 722, 723, 723, 859, 860, 1093, 1094, 1428, 1428, 1431, 1431]}}, "density_of_states": {"bin_width_cm-1": 100, "percent_of_modes": [3, 21, 16, 20, 0, 0, 0, 13, 7, 0, 7, 0, 0, 0, 11, 3]}, "mean_frequency_cm-1": 562, "mean_frequency_by_element_cm-1": {"Ca": 211, "V": 252, "C": 1014, "O": 521}, "debye_temperature_of_the_mean_frequency_K": 1078, "widest_gap_cm-1": 316, "branch_groups": [{"branches": 18, "range_cm-1": [0, 419], "kinetic_energy_percent": {"O": 60, "Ca": 17, "V": 17}}, {"branches": 4, "range_cm-1": [713, 728], "kinetic_energy_percent": {"O": 92}}, {"branches": 2, "range_cm-1": [849, 863], "kinetic_energy_percent": {"C": 77, "O": 23}}, {"branches": 2, "range_cm-1": [1091, 1096], "kinetic_energy_percent": {"O": 100}}, {"branches": 4, "range_cm-1": [1412, 1553], "kinetic_energy_percent": {"C": 73, "O": 27}}], "zero_point_energy_meV_per_atom": 104.5, "vibrational_free_energy_meV_per_atom": {"50 K": 104, "100 K": 103, "200 K": 96, "298 K": 83, "600 K": 11, "1000 K": -132}, "vibrational_entropy_J_per_K_mol_atoms": {"50 K": 0.8, "100 K": 3.7, "200 K": 10.4, "298 K": 15.9, "600 K": 28.6, "1000 K": 39.8}, "isochoric_heat_capacity_J_per_K_mol_atoms": {"50 K": 2.1, "100 K": 6.8, "200 K": 12.4, "298 K": 15.5, "600 K": 20.6, "1000 K": 23.0}, "isochoric_specific_heat_at_298_K_J_per_g_K": 0.734, "mean_on_site_force_constant_N_per_m": {"Ca": 125, "V": 226, "C": 899, "O": 401}, "rms_displacement_along_one_axis_at_298_K_Å": {"Ca": 0.088, "V": 0.075, "C": 0.081, "O": 0.099}, "rms_displacement_along_one_axis_at_0_K_Å": {"Ca": 0.049, "V": 0.041, "C": 0.051, "O": 0.06}, "rms_displacement_by_axis_at_298_K_Å": {"Ca": {"c": 0.087, "perpendicular to c": 0.088}, "V": {"c": 0.082, "perpendicular to c": 0.07}, "C": {"c": 0.087, "perpendicular to c": 0.078}, "O": {"c": 0.116, "perpendicular to c": 0.09}}}, "structure": {"cell": {"a": 4.872, "c": 16.019}, "sites": [["Ca", "3a", 0, 0, 0], ["V", "3b", 0, 0, 0.5], ["C", "6c", 0, 0, 0.2438], ["O", "18f", 0.0224, 0.2744, 0.2447]], "relaxed_in": "r²SCAN+U (U = 1 eV on V)", "starting_structure": "a calculated one from the Open Quantum Materials Database"}, "ground_state": {"method": "r²SCAN+U", "program": "dft", "energy_above_hull_meV_per_atom": 15, "magnetic_order": "ferromagnetic", "kind_of_order_is_decided_in_this_method": false}, "notes_on_the_results": {"notes": ["The zone's boundary is listed only where a wave doubles the cell. The softest mode there has 38% of its kinetic energy on O, 29% on Ca and 27% on V, and moves the atoms mostly perpendicular to c.", "The forces are those of its calculated ferromagnetic order at 0 K.", "The remaining notes are on the crystal's structure and ground state.", "The magnetic order is undecided, since the lowest states are too close to rank with confidence.", "The gap depends on the order: in r²SCAN+U and on the same k-points, another state, with opposed spins and no net moment, has a gap that is 0.08 eV wider."]}, "run_times": {"this_property": ["r²SCAN+U single point (10 atoms, 200 k-points, spin-polarised): 16 s on 4 vCPUs (AMD EPYC).", "r²SCAN+U single point, 50 runs (spin-polarised): from 10 s (10 atoms, 200 k-points) to 33 s (20 atoms, 100 k-points) on 16 vCPUs, summing to 17 min.", "PBEsol+U single point, 2 runs (10 atoms, spin-polarised): 20 s (98 k-points) and 46 s (432 k-points) on 4 vCPUs (Intel Xeon).", "PBEsol+U relaxation (10 atoms, 98 k-points, spin-polarised, 6 steps): 39 s on 4 vCPUs (Intel Xeon).", "PBEsol+U single point with band energies, 2 runs (10 atoms, 432 k-points, spin-polarised): 11 s (bands at 139 k-points) and 13 s (bands at 75 k-points) on 16 vCPUs.", "PBEsol+U single point with band energies (10 atoms, 432 k-points, bands at 57 k-points, spin-polarised): 18 s on 4 vCPUs (AMD EPYC).", "PBEsol+U DFPT permittivity and Born charges with their ground state (10 atoms, 196 k-points, further k-points of its own for the field's response, spin-polarised): 28 s on 16 vCPUs (AMD EPYC).", "phonopy, phonon spectrum and thermal properties from given force constants (10 atoms): 5 s on 4 vCPUs (Intel Xeon).", "phonopy, phonon density of states from given force constants (10 atoms): 3 s on 4 vCPUs (Intel Xeon).", "phonopy, phonon dispersion from given force constants (10 atoms): 1 s on 4 vCPUs (Intel Xeon).", "Together these used 4.9 vCPU-hours."]}}